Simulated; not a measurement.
{"formula": "CsCuI2Cl6", "space_group": "P-1", "property": "relaxed structure and formation energy", "method": {"name": "r²SCAN+rVV10", "program": "dft"}, "notes": ["The values with spin–orbit coupling rest on a further run, with no atom moved and the spins started along c. All the others leave it out.", "The hull is built from a list of measured and predicted phases of these elements, in the same method. Most of those were relaxed by a learned potential and then loosely by DFT, which in a few left the potential's cell as it was.", "In our tests the cohesive energies of 22 transition metals missed by 0.4 eV per atom on average, and a compound carries its elements' errors in proportion.", "The states at the Fermi level are averaged over about 0.1 eV.", "A label such as Cl1 counts that element's sites, in the structure's order.", "The formation energy is relative to bcc Cs, fcc Cu, solid I₂ and Cl₂ molecules.", "Our list of phases has no other structure of this formula, so none was compared.", "Without a U, r²SCAN+rVV10 can turn an insulating oxide or halide with moments into a metal.", "r²SCAN+rVV10 can give a metal moments that are too large, or that the real one lacks, and can choose the wrong order."], "caution": "Some of these results are doubtful; see the notes after them.", "values": {"formation_energy_eV_per_atom": -0.827, "energy_above_hull_meV_per_atom": 76, "cohesive_energy_eV_per_atom": 2.4, "band_gap_eV": 0.0, "states_at_fermi_level_per_eV_per_atom": 0.33, "unenhanced_sommerfeld_coefficient_mJ_per_K2_per_mol_of_atoms": 0.77, "density_g_per_cm3": 3.59, "volume_Å3_per_atom": 30.65, "magnetic_order": "ferrimagnetic", "kind_of_order_is_decided_in_this_method": false, "net_moment_μB_per_formula_unit": 0.01, "formation_energy_with_spin_orbit_eV_per_atom": -0.833, "band_gap_with_spin_orbit_eV": 0.0, "states_at_fermi_level_with_spin_orbit_per_eV_per_atom": 0.39, "dimensions_of_bonding": 3, "is_polar": false, "nearest_neighbours_Å": {"Cu–Cl": 2.18, "I–Cl": 2.43, "Cs–Cl": 3.48}, "neighbours": {"Cs": "8 Cl at 3.48 to 3.76 Å and 2 I at 4.15 Å [2 more Cl at 4.39 Å]", "Cu": "4 Cl (2 at 2.18 and 2 at 2.25 Å) and 2 I at 3.42 Å", "I": "2 Cl at 2.43 and 2.65 Å (171° apart), 1 Cu at 3.42 Å and 1 Cs at 4.15 Å", "Cl1": "1 I at 2.43 Å and 1 Cs at 3.53 Å", "Cl2": "1 Cu at 2.25 Å, 1 I at 2.65 Å (Cu–Cl–I 119°) and 1 Cs at 3.76 Å", "Cl3": "1 Cu at 2.18 Å and 2 Cs at 3.48 and 3.50 Å"}, "lowest_mixture_of_other_formulas": [{"formula": "CsICl4", "space_group": "C2/c", "share_of_atoms": 0.5, "formation_energy_eV_per_atom": -1.102, "structure_is_from": "Alexandria"}, {"formula": "CuCl2", "space_group": "C2/m", "share_of_atoms": 0.3, "formation_energy_eV_per_atom": -0.804, "structure_is_from": "the Materials Project"}, {"formula": "I3Cl", "space_group": "Pmmn", "share_of_atoms": 0.133, "formation_energy_eV_per_atom": -0.137, "structure_is_by_analogy": true}, {"formula": "CsICl2", "space_group": "R-3m", "share_of_atoms": 0.067, "formation_energy_eV_per_atom": -1.385, "structure_is_from": "the Materials Project"}], "energy_above_that_mixture_meV_per_atom": 76}, "structure": {"cell": {"a": 5.495, "b": 8.476, "c": 7.033, "alpha": 106.55, "beta": 91.07, "gamma": 101.63}, "sites": [["Cs", "1a", 0, 0, 0], ["Cu", "1e", 0.5, 0.5, 0], ["I", "2i", -0.0336, 0.694, 0.3707], ["Cl", "2i", 0.3149, 0.1264, 0.479], ["Cl", "2i", 0.2363, 0.4658, 0.2333], ["Cl", "2i", 0.4173, 0.7426, 0.0055]], "relaxed_in": "r²SCAN+rVV10", "before_relaxation": {"source": "a calculated one from the Alexandria database", "space_group": "P-1", "cell": {"a": 5.625, "b": 8.237, "c": 8.997, "alpha": 108.89, "beta": 91.07, "gamma": 96.02}, "sites": [["Cs", "1a", 0, 0, 0], ["Cu", "1e", 0.5, 0.5, 0], ["I", "2i", 0.0686, 0.6672, 0.3939], ["Cl", "2i", 0.182, 0.1571, 0.4155], ["Cl", "2i", 0.3099, 0.435, 0.1981], ["Cl", "2i", 0.4558, 0.7749, 0.1011]]}}, "notes_on_the_results": {"notes": ["DFT reaches this structure both by itself and after a learned potential has taken the relaxation's first steps. No distortion of lower symmetry was looked for, except any that an order of spins or orbitals brings, so the crystal may be unstable against one.", "The crystal's relaxation moved far from the starting structure.", "The magnetic order is undecided, since the lowest states are too close to rank with confidence."], "on_the_method": {"known_error": "On compounds with a large volume per atom in our tests, it missed measured formation enthalpies by 0.06 eV per atom and volumes by 1.7% on average. Its competing phases and elements may have used any of our builds. Put on one zero, their energies agreed within 0.13 meV per atom in nine of ten, but about one magnetic run in fifty ended in another state."}}, "run_times": {"relaxation_and_ground_state": ["The learned potential PET-MAD, first guess at the structure, which DFT may not use (10 atoms): 14 s on 4 vCPUs (AMD EPYC).", "r²SCAN+rVV10 single point, 28 runs: from 4 s (10 atoms, 96 k-points, light settings) to 38 s (20 atoms, 192 k-points, spin-polarised) on 16 vCPUs, summing to 7.0 min.", "r²SCAN+rVV10 relaxation, 4 runs (10 atoms, spin-polarised): from 18 s (54 k-points, 4 steps) to 95 s (128 k-points, 14 steps) on 16 vCPUs, summing to 3.3 min.", "r²SCAN+rVV10 single point with band energies, 3 runs (10 atoms, 384 k-points, spin-polarised): from 27 s (bands at 45 k-points) to 37 s (bands at 370 k-points) on 16 vCPUs (AMD EPYC), summing to 97 s.", "r²SCAN+rVV10 single point with density of states (10 atoms, 72 k-points, 576-point k-mesh for the density of states, spin-polarised): 14 s on 16 vCPUs (AMD EPYC).", "r²SCAN+rVV10+SOC single point with density of states (10 atoms, 72 k-points, 576-point k-mesh for the density of states): 48 s on 16 vCPUs (AMD EPYC).", "Together these used 3.5 vCPU-hours."]}}